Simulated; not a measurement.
{"formula": "Hf2CoCu", "space_group": "P2_1/m", "property": "magnetic ground state among collinear orders", "method": {"name": "r²SCAN", "program": "dft", "known_error": "On metals of V to Ni other than oxides and halides in our tests, it told rightly whether a magnet has a net moment or is an antiferromagnet in 82 of 96, made strong magnets' net moments 14% too large on average, and gave moments to 13 of 22 that have no magnetic order. Its competing phases and elements may have used any of our builds. Put on one zero, their energies agreed within 0.13 meV per atom in nine of ten, but about one magnetic run in fifty ended in another state."}, "notes": ["The values leave out spin–orbit coupling.", "r²SCAN puts the magnetic metals Cr, Fe and Co too low in energy beside many of their compounds, so one that has been made can seem unstable, most of all where that element is among its competing phases."], "caution": "Some of these results are doubtful; see the notes after them.", "values": {"magnetic_order": "none", "kind_of_order_is_decided_in_this_method": true, "net_moment_μB_per_formula_unit": 0.0}, "structure": {"cell": {"a": 5.329, "b": 4.097, "c": 6.482, "beta": 113.24}, "sites": [["Hf", "2e", 0.2074, 0.25, 0.4247], ["Hf", "2e", 0.2353, 0.25, 0.9139], ["Co", "2e", 0.6595, 0.25, 0.295], ["Cu", "2e", 0.6749, 0.25, 0.798]], "relaxed_in": "r²SCAN", "starting_structure": "a calculated one from the Alexandria database"}, "ground_state": {"method": "r²SCAN", "program": "dft", "energy_above_hull_meV_per_atom": 62}, "notes_on_the_results": {"notes": ["Another structure of this formula, one from the Materials Project in space group Fm-3m, lies 6 meV per atom below the crystal.", "No lower state came from starting with parallel or opposed spins."]}}